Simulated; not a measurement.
{"formula": "LiCu3TiS4", "space_group": "P-43m", "property": "relaxed structure and ground state", "method": {"name": "B3LYP", "program": "dft", "in_general": "The crystal is relaxed with density functional theory in a plane-wave PAW code, using B3LYP, a hybrid functional that was fitted to molecules, with a fifth of exact exchange, with spin. DFT starts from a learned potential's guess (PET-MAD or PET-OMat) where that lies near the starting structure, and from the starting structure too where the guess goes far. A few collinear magnetic orders are tried wherever a moment survives, and the relaxation keeps the starting symmetry unless such an order lowers it. All this is at 0 K, for perfectly ordered crystals, without zero-point energy, spin–orbit coupling, a Hubbard U or long-range dispersion forces. Here r²SCAN relaxes each crystal first and searches its magnetic orders. B3LYP then relaxes it again on a coarser k-mesh, and its energy is corrected to the usual mesh by the change that r²SCAN shows between the two. In HSE06, where we tested it, that leaves an error of about 2 meV per atom in an insulator, and up to 20 in a metal. Where both functionals give a crystal no moments and a gap of over 0.15 eV, and r²SCAN shows that the coarser mesh displaces its structure, that is corrected in the same way."}, "values": {"volume_Å3_per_atom": 19.64, "density_g_per_cm3": 3.51, "band_gap_eV": 2.95, "least_direct_gap_eV": 3.35, "magnetic_order": "none"}, "structure": {"cell": {"a": 5.612}, "sites": [["Li", "1a", 0, 0, 0], ["Cu", "3c", 0, 0.5, 0.5], ["Ti", "1b", 0.5, 0.5, 0.5], ["S", "4e", 0.2647, 0.2647, 0.2647]], "relaxed_in": "B3LYP", "starting_structure": "a calculated one, made by putting other elements into a structure from the Materials Project or the Crystallography Open Database and relaxing it with the learned potential PET-OMat", "before_relaxation": {"space_group": "P-43m", "cell": {"a": 5.496}, "sites": [["Li", "1a", 0, 0, 0], ["Cu", "3c", 0, 0.5, 0.5], ["Ti", "1b", 0.5, 0.5, 0.5], ["S", "4e", 0.2599, 0.2599, 0.2599]]}}, "notes_on_the_results": {"notes": ["Relaxed LiCu₃TiS₄: space group P-43m, 9 atoms in the primitive cell, 19.64 Å³ per atom, 3.51 g/cm³", "Neighbours: Li has 4 S at 2.57 Å [LiS₄ tetrahedron]. Cu has 4 S at 2.39 Å and 2 Ti at 2.81 Å [CuS₄ tetrahedron, angles 103 to 113°]. Ti has 4 S at 2.29 Å and 6 Cu at 2.81 Å [TiS₄ tetrahedron]. S has 1 Ti at 2.29 Å, 3 Cu at 2.39 Å and 1 Li at 2.57 Å. The shortest Li–Cu distance is 3.97 Å and Cu–Cu 3.97 Å.", "Formation energy: −1.049 eV per atom, from bcc Li (space group Im-3m), fcc Cu (space group Fm-3m), hcp Ti (space group P6_3/mmc) and orthorhombic S₈ (space group Fddd).", "Magnetism: no moments.", "r²SCAN had relaxed the crystal to 18.23 Å³ per atom.", "Band gap (B3LYP): 2.95 eV, indirect, from R to X. The least direct gap is 3.35 eV, at a point near k = (0.5, 0.5, 0.27). On this structure r²SCAN's gap is 1.70 eV, and its least direct gap is 2.07 eV. Here k is in the reciprocal axes of the conventional cell."]}, "run_times": {"this_calculation": ["The learned potential PET-MAD, first guess at the structure, which DFT may not use (9 atoms): 12 s on 4 vCPUs (AMD EPYC).", "r²SCAN single point, 4 runs (9 atoms): from 7 s (256 k-points) to 20 s (54 k-points, spin-polarised) on 4 vCPUs, summing to 48 s.", "r²SCAN relaxation (9 atoms, 54 k-points, 4 steps): 7 s on 4 vCPUs (AMD EPYC).", "B3LYP relaxation (9 atoms, 32 k-points, 5 steps): 19 s on 16 vCPUs (AMD EPYC).", "r²SCAN single point with band energies, 3 runs (9 atoms, 54 k-points): from 10 s (bands at 14 k-points) to 16 s (bands at 36 k-points) on 4 vCPUs, summing to 40 s.", "B3LYP single point with band energies (9 atoms, 54 k-points, bands at 5 k-points): 14 s on 16 vCPUs (AMD EPYC).", "Together these used 16 vCPU-minutes."]}}